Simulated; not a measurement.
{"formula": "TiCrAs", "space_group": "P-62m", "property": "surface energy and work function", "of": {"face": "(1 0 -1 0)", "termination": "Ti, with As at 0.46 Å beneath it as cut"}, "method": {"name": "r²SCAN on a slab", "program": "dft", "known_error": "In our r²SCAN tests on four faces of Fe and Ni, work functions were 0.25 to 1.0 eV too low, and Fe's mean surface energy matched measurement; other magnets' are untested."}, "notes": ["The slab was started in the crystal's magnetic order, and no other was tried at the face.", "The surface stress is rough: in our test on one face of a metal, it went from 0.8 to 1.9 N/m with the mesh and the thickness.", "The moments are sizes, for each element's outermost atoms, however deep those lie. Each is within a sphere whose radius is about 0.4 of its atom's shortest bond, so a change in that bond at the face changes the value by that alone.", "The cut breaks 16.7 Ti–As (2.68 Å), 16.7 Ti–Cr (2.86 Å), 16.7 Ti–Ti (3.38 Å) and 8.4 Cr–As (2.49 Å) bonds per nm², for the two new faces together.", "The slab is bare and stoichiometric. A learned potential (PET-OMat) chose its cut and starting positions, from which r²SCAN relaxed it. A reconstruction may have been missed, and no other thickness was tried.", "The remaining notes are on the crystal's structure and ground state.", "r²SCAN puts the magnetic metals Cr, Fe and Co too low in energy beside many of their compounds, so one that has been made can seem unstable, most of all where that element is among its competing phases.", "r²SCAN can give a metal moments that are too large, or that the real one lacks, and can choose the wrong order.", "r²SCAN's large moments on Cr made several metals' volumes over 5% too large in our tests."], "structure": {"cell": {"a": 6.491, "c": 3.683}, "sites": [["Ti", "3f", 0.415, 0, 0], ["Cr", "3g", 0.7517, 0, 0.5], ["As", "1a", 0, 0, 0], ["As", "2d", "1/3", "2/3", 0.5]], "relaxed_in": "r²SCAN", "starting_structure": "a calculated one from the Materials Project", "slab": {"atoms": 18, "thickness_A": 11.2, "surface_cell": {"a": 3.68, "b": 6.49, "gamma": 90.0}}}, "values": {"surface_energy_J_per_m2": 1.75, "work_function_eV": 3.82, "tensile_surface_stress_averaged_over_directions_N_per_m": 1.4, "outer_atoms_move_out_from_slab_middle_A": {"Ti": -0.22}, "moment_within_spheres_of_topmost_atoms_μB": {"Ti": 1.07, "Cr": 3.12}, "their_moment_within_spheres_in_the_crystal_μB": {"Ti": 0.55, "Cr": 2.55}}, "ground_state": {"method": "r²SCAN", "program": "dft", "energy_above_hull_meV_per_atom": 82, "magnetic_order": "ferrimagnetic"}, "run_times": {"this_property": ["The learned potential PET-OMat, first guess at the structure, which DFT may not use (9 atoms): 11 s on 4 vCPUs (AMD EPYC).", "The learned potential PET-OMat, screening and relaxations of candidate slabs, 3 runs (at most 96 atoms): from 42 s (1 face) to 3.6 min (11 faces) on 16 vCPUs, summing to 5.3 min.", "r²SCAN relaxation in a fixed cell, 3 runs (spin-polarised, cell with vacuum): from 65 s (18 atoms, 60 k-points, 5 steps) to 3.2 min (45 atoms, 25 k-points, 6 steps) on 16 vCPUs (AMD EPYC), summing to 5.8 min.", "r²SCAN single point, 6 runs (spin-polarised): from 22 s (9 atoms, 1,458 k-points) to 4.0 min (45 atoms, 64 k-points, cell with vacuum) on 16 vCPUs (AMD EPYC), summing to 8.8 min.", "Together these used 5.3 vCPU-hours.", "These runs were for 3 cuts of its faces together."]}}